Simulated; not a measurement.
{"material": "P-62m TaN(11-20) on Fm-3m TiC(100)", "family": "joints between two conductors", "design": {"substrate": "TiC", "film": "TaN", "fit": 1}, "method": "One abrupt interface between two stoichiometric slabs in vacuum, at 0 K, with the film strained to the substrate. Indices are on the axes of each space group's standard setting. Each crystal was relaxed beforehand in r²SCAN+rVV10 in VASP. The learned potential PET-MAD ranked its faces and endings, and with D3 chose the arrangement, and but for magnetic metals and some other magnets set the film's thinning and inner displacements and each slab's far face, which DFT holds as they are. r²SCAN+rVV10 in our DFT code (PAW, 480 eV, dipole correction) relaxed up to 6 Å on each side of the interface, and the same atoms of each slab alone, for up to three pairs of endings. The values are those of the pair with the highest work of separation less the cost of its two cuts, which is the potential's less what the bare slabs gain in DFT. That pair's bare film is then compared, by its shape, with a table, made once beforehand, of the substrates that this library's calculations relaxed for the same cut of its face. Here the most like of them lies clearly above the lowest in a cell that tiles this one, of those with no more paired anions. So the film is also started from that lowest slab, strained to fit, and relaxed and run in the same way as the search's. It ends 0.60 J/m² lower, so the work of separation, the film's bare levels and the contact potential are that film's.", "check_against_measurements": {"summary": "The works were compared with published values for 30 pairs. The 6 pairs of solid elements, whose values rest on estimated surface energies, were 0.27 J/m² off (root mean square), but the 24 of a metal on a carbide, nitride or boride, mostly measured as liquid drops and then raised by 28% (the median by which the solid metals' calculated surface energies exceed their liquids' measured surface tensions), were 1.3 J/m² too high on average, and their differences hardly beat predicting none (1.15 against 1.26 J/m²). The work functions of 41 faces, nearly all of elements, were 0.31 eV off, and 0.11 eV too low on average. Works between other compounds, and the distance, are unchecked. About a fifth of the library was added after this comparison: most of its magnets, ordered alloys and semimetals, every crystal of over 24 atoms, and those with Pr, Nd or a noble gas.", "properties": {"work of separation": {"bar": "missed, with an error in a change of 1.18 J/m², against a bar of 0.45 and 1.44 for predicting no change", "least_change_taken_as_resolved": "1.45 J/m²"}, "contact potential": {"bar": "missed, with an error in a change of 0.41 eV, against a bar of 0.30 and 0.82 for predicting no change", "least_change_taken_as_resolved": "0.45 eV"}}}, "warnings": ["Nothing tests how far the two crystals would react in time, or whether this interface could be grown. Other faces, endings or oxygen contents can give very different values."], "caution": "Some of these results are doubtful; see the notes after them.", "substrate": {"formula": "TiC", "space_group": "Fm-3m", "lattice_lengths_A": [4.326, 4.326, 4.326], "face": "(100)", "cells_in_the_ending": 1, "outer_planes_before_relaxing": "TiC, TiC at 2.2 Å", "on_the_relaxed_bare_face": "each element's outermost atom lies at a depth of 0.0 Å for C and 0.1 Å for Ti", "bare_work_function_eV": 4.63}, "film": {"formula": "TaN", "space_group": "P-62m", "lattice_lengths_A": [5.193, 5.193, 2.905], "face": "(11-20)", "cells_in_the_ending": 1, "outer_planes_before_relaxing": "N₂, N at 0.5 Å, Ta₃ at 1.0 Å, N₂ at 2.6 Å", "on_the_relaxed_bare_face": "each element's outermost atom lies at a depth of 0.0 Å for N and 0.6 Å for Ta", "note": "The lattice lengths are the unstrained crystal's, and the bare levels the strained film's.", "bare_work_function_eV": 5.07}, "fit": "3 cells of TaN(11-20) on 8 of TiC(100), with [1-100] along [001], in 74.9 Å² and 186 atoms; the film is strained by −0.7% and −3.8% in the plane and +2.0% along its normal", "values": {"work_of_separation_J_per_m2": null, "shortest_distance_across_A": 1.42, "contact_potential_eV": 0.44}, "standard_errors": {}, "definitions": {"work_of_separation_J_per_m2": "The energy to part the interface into two relaxed slabs, with the film still strained.", "shortest_distance_across_A": "The shortest distance between an atom of the substrate and one of the film.", "contact_potential_eV": "The film's work function less the substrate's, on the bare faces that join."}, "search": ["TiC ends, before relaxing and in one cell of its face, in TiC, TiC at 2.2 Å", "TaN ends, before relaxing and in one cell of its face, in N₂, N at 0.5 Å, Ta₃ at 1.0 Å, N₂ at 2.6 Å"], "other_endings": [], "bonding": "shortest distance across 1.42 Å (N–C, the film's atom first); contacts within 1.17 times their covalent radii and 0.7 Å of both atoms' shortest: N–C 1.3 per nm² at 1.42 Å, N–Ti 8.0 per nm² at 2.17–2.54 Å, Ta–Ti 6.7 per nm² at 3.19–3.65 Å", "structure": {"cell_A": [[6.118, 6.118, 0.0], [-6.118, 6.118, 0.0], [0.0, 0.0, 38.4]], "symbols": "Ti C Ti C Ti C Ti C Ti C Ti C Ti C Ti C Ti C Ti C Ti C Ti C Ti C Ti C Ti C Ti C Ti C Ti C Ti C Ti C Ti C Ti C Ti C Ti C Ti C Ti C Ti C Ti C Ti C Ti C Ti C Ti C Ti C Ti C Ti C Ti C Ti C Ti C Ti C Ti C Ti C Ti C Ti C Ti C Ti C Ti C Ti C Ti C Ta Ta Ta N N N Ta Ta Ta N N N Ta Ta Ta N N N Ta Ta Ta N N N Ta Ta Ta N N N Ta Ta Ta N N N Ta Ta Ta N N N Ta Ta Ta N N N Ta Ta Ta N N N Ta Ta Ta N N N Ta Ta Ta N N N Ta Ta Ta N N N Ta Ta Ta N N N Ta Ta Ta N N N Ta Ta Ta N N N", "substrate_atoms": 96, "positions_from_the_learned_potential_A": [[-1.53, 4.59, 6.98], [3.06, 9.18, 6.88], [-3.06, 3.06, 9.07], [-1.53, 4.59, 9.06], [-1.53, 4.59, 11.22], [3.06, 9.18, 11.21], [-3.06, 3.06, 13.37], [-1.53, 4.59, 13.37], [-1.54, 4.58, 15.49], [3.05, 9.18, 15.53], [3.02, 9.17, 17.64], [-1.54, 4.55, 17.6], [-1.53, 7.65, 6.98], [-3.06, 6.12, 6.88], [-3.06, 6.12, 9.07], [-1.53, 7.65, 9.06], [-1.53, 7.65, 11.22], [-3.06, 6.12, 11.21], [-3.06, 6.12, 13.38], [-1.54, 7.65, 13.37], [-1.55, 7.65, 15.52], [-3.07, 6.12, 15.56], [-2.96, 6.07, 17.74], [-1.55, 7.65, 17.63], [1.53, 1.53, 6.98], [6.12, 6.12, 6.88], [-0.0, 0.0, 9.07], [1.53, 1.53, 9.06], [1.53, 1.53, 11.22], [-0.0, 12.23, 11.21], [-6.11, 6.12, 13.38], [-4.59, 7.64, 13.41], [-4.59, 7.64, 15.54], [-6.1, 6.13, 15.58], [-0.05, 12.15, 17.8], [1.49, 1.53, 18.15], [1.53, 4.59, 6.98], [-0.0, 3.06, 6.88], [-0.0, 3.06, 9.07], [1.53, 4.59, 9.06], [1.53, 4.59, 11.22], [-0.0, 3.06, 11.21], [0.0, 3.06, 13.38], [1.53, 4.58, 13.37], [1.53, 4.57, 15.54], [0.01, 3.03, 15.54], [-0.09, 3.13, 17.73], [1.52, 4.58, 17.65], [1.53, 7.65, 6.98], [-0.0, 6.12, 6.88], [-0.0, 6.12, 9.07], [1.53, 7.65, 9.06], [1.53, 7.65, 11.22], [-0.0, 6.12, 11.21], [0.0, 6.12, 13.37], [1.53, 7.65, 13.36], [1.55, 7.65, 15.48], [-0.0, 6.11, 15.53], [0.02, 6.14, 17.56], [1.55, 7.66, 17.6], [1.53, 10.71, 6.98], [-0.0, 9.18, 6.88], [-0.0, 9.18, 9.07], [1.53, 10.71, 9.06], [-4.59, 4.59, 11.22], [-0.0, 9.18, 11.21], [-0.0, 9.18, 13.38], [-4.59, 4.59, 13.38], [-4.6, 4.61, 15.54], [-0.0, 9.18, 15.54], [-0.01, 9.11, 17.66], [-4.59, 4.59, 17.7], [4.59, 4.59, 6.98], [3.06, 3.06, 6.88], [3.06, 3.06, 9.07], [4.59, 4.59, 9.06], [4.59, 4.59, 11.22], [-3.06, 9.18, 11.21], [3.06, 3.06, 13.38], [-1.53, 10.7, 13.38], [4.59, 4.61, 15.51], [3.05, 3.05, 15.58], [3.11, 3.13, 17.69], [4.57, 4.63, 17.65], [4.59, 7.65, 6.98], [3.06, 6.12, 6.88], [3.06, 6.12, 9.07], [4.59, 7.65, 9.06], [-1.53, 1.53, 11.22], [3.06, 6.12, 11.21], [3.06, 6.12, 13.38], [-1.52, 1.53, 13.37], [-1.51, 1.52, 15.53], [3.06, 6.12, 15.51], [3.03, 6.16, 17.7], [4.57, 7.64, 17.67], [-2.84, 8.81, 31.52], [-3.82, 5.8, 31.22], [0.17, 9.79, 31.21], [0.21, 11.87, 31.18], [-3.93, 7.72, 30.24], [-1.76, 9.9, 30.24], [0.21, 11.87, 28.86], [-0.8, 8.82, 28.64], [-2.86, 6.77, 28.63], [-2.85, 8.81, 28.07], [-0.94, 10.72, 27.67], [-4.76, 6.9, 27.67], [-2.85, 8.81, 26.07], [-3.87, 5.76, 26.04], [0.2, 9.82, 26.04], [0.21, 11.87, 25.47], [-4.04, 7.61, 24.97], [-1.66, 10.01, 24.97], [0.24, 11.9, 23.42], [-0.8, 8.83, 23.4], [-2.86, 6.76, 23.38], [-2.84, 8.82, 22.83], [-0.96, 10.69, 22.37], [-4.68, 6.97, 22.25], [-2.93, 8.74, 20.79], [-3.89, 5.73, 20.67], [0.17, 9.8, 20.76], [0.15, 11.89, 20.05], [-4.04, 7.63, 19.45], [-1.72, 9.89, 19.9], [-0.81, 6.77, 31.52], [-1.78, 3.76, 31.22], [2.21, 7.75, 31.21], [2.25, 9.83, 31.18], [-1.9, 5.69, 30.24], [0.28, 7.86, 30.24], [2.25, 9.83, 28.86], [1.23, 6.78, 28.64], [-0.82, 4.73, 28.63], [-0.81, 6.77, 28.07], [1.1, 8.69, 27.67], [-2.72, 4.86, 27.67], [-0.82, 6.77, 26.07], [-1.83, 3.72, 26.04], [2.23, 7.78, 26.04], [2.24, 9.83, 25.47], [-2.0, 5.57, 24.97], [0.38, 7.97, 24.97], [2.26, 9.85, 23.42], [1.23, 6.78, 23.39], [-0.81, 4.73, 23.38], [-0.81, 6.78, 22.8], [1.05, 8.65, 22.37], [-2.68, 4.93, 22.32], [-0.85, 6.75, 20.77], [-1.83, 3.73, 20.75], [2.21, 7.77, 20.76], [2.29, 9.75, 20.16], [-2.07, 5.6, 19.77], [0.31, 7.99, 19.82], [1.23, 4.73, 31.52], [0.26, 1.72, 31.22], [4.25, 5.71, 31.21], [4.29, 7.79, 31.18], [0.14, 3.65, 30.24], [2.32, 5.82, 30.24], [4.29, 7.79, 28.86], [3.27, 4.74, 28.64], [1.22, 2.69, 28.63], [1.23, 4.73, 28.07], [3.14, 6.65, 27.67], [-0.68, 2.82, 27.67], [1.22, 4.73, 26.07], [0.21, 1.68, 26.04], [4.27, 5.74, 26.04], [4.28, 7.79, 25.47], [0.04, 3.53, 24.97], [2.41, 5.93, 24.97], [4.3, 7.8, 23.4], [3.27, 4.74, 23.4], [1.23, 2.69, 23.38], [1.23, 4.73, 22.74], [3.08, 6.58, 22.38], [-0.61, 2.88, 22.34], [1.22, 4.71, 20.68], [0.2, 1.68, 20.69], [4.26, 5.71, 20.77], [4.25, 7.8, 20.36], [-0.03, 3.48, 19.78], [2.49, 5.95, 19.8]], "relaxed_positions_A": [[-1.53, 4.59, 6.98], [3.06, 9.18, 6.88], [-3.06, 3.06, 9.07], [-1.53, 4.59, 9.06], [-1.53, 4.59, 11.22], [3.06, 9.18, 11.21], [-3.05, 3.06, 13.37], [-1.52, 4.59, 13.37], [-1.52, 4.57, 15.5], [3.07, 9.17, 15.51], [3.05, 9.15, 17.56], [-1.53, 4.55, 17.59], [-1.53, 7.65, 6.98], [-3.06, 6.12, 6.88], [-3.06, 6.12, 9.07], [-1.53, 7.65, 9.06], [-1.53, 7.65, 11.22], [-3.06, 6.12, 11.21], [-3.05, 6.12, 13.37], [-1.53, 7.65, 13.38], [-1.55, 7.65, 15.53], [-3.07, 6.12, 15.56], [-2.96, 6.03, 17.74], [-1.53, 7.62, 17.67], [1.53, 1.53, 6.98], [6.12, 6.12, 6.88], [-0.0, 0.0, 9.07], [1.53, 1.53, 9.06], [1.53, 1.53, 11.22], [-0.0, 12.23, 11.21], [-6.11, 6.11, 13.38], [-4.58, 7.65, 13.4], [-4.58, 7.64, 15.48], [-6.09, 6.13, 15.58], [-0.03, 12.16, 17.8], [1.5, 1.49, 18.31], [1.53, 4.59, 6.98], [-0.0, 3.06, 6.88], [-0.0, 3.06, 9.07], [1.53, 4.59, 9.06], [1.53, 4.59, 11.22], [-0.0, 3.06, 11.21], [0.01, 3.06, 13.38], [1.54, 4.58, 13.38], [1.55, 4.55, 15.54], [0.03, 3.03, 15.55], [-0.06, 3.12, 17.75], [1.53, 4.57, 17.69], [1.53, 7.65, 6.98], [-0.0, 6.12, 6.88], [-0.0, 6.12, 9.07], [1.53, 7.65, 9.06], [1.53, 7.65, 11.22], [-0.0, 6.12, 11.21], [0.0, 6.11, 13.36], [1.53, 7.64, 13.37], [1.54, 7.64, 15.49], [0.01, 6.11, 15.53], [0.03, 6.12, 17.56], [1.56, 7.65, 17.59], [1.53, 10.71, 6.98], [-0.0, 9.18, 6.88], [-0.0, 9.18, 9.07], [1.53, 10.71, 9.06], [-4.59, 4.59, 11.22], [-0.0, 9.18, 11.21], [0.0, 9.18, 13.38], [-4.59, 4.59, 13.37], [-4.59, 4.61, 15.54], [0.0, 9.17, 15.53], [0.05, 9.12, 17.63], [-4.58, 4.55, 17.68], [4.59, 4.59, 6.98], [3.06, 3.06, 6.88], [3.06, 3.06, 9.07], [4.59, 4.59, 9.06], [4.59, 4.59, 11.22], [-3.06, 9.18, 11.21], [3.07, 3.06, 13.37], [-1.53, 10.7, 13.38], [4.6, 4.59, 15.53], [3.05, 3.04, 15.59], [3.14, 3.11, 17.76], [4.61, 4.6, 17.67], [4.59, 7.65, 6.98], [3.06, 6.12, 6.88], [3.06, 6.12, 9.07], [4.59, 7.65, 9.06], [-1.53, 1.53, 11.22], [3.06, 6.12, 11.21], [3.07, 6.11, 13.38], [-1.52, 1.52, 13.37], [-1.49, 1.51, 15.53], [3.07, 6.1, 15.53], [3.03, 6.14, 17.66], [4.57, 7.63, 17.67], [-3.06, 8.92, 31.59], [-4.03, 5.91, 31.29], [-0.05, 9.89, 31.28], [-0.0, 11.98, 31.25], [-4.15, 7.83, 30.32], [-1.97, 10.01, 30.32], [-0.0, 11.98, 28.93], [-1.02, 8.92, 28.71], [-3.07, 6.87, 28.71], [-3.06, 8.92, 28.14], [-1.15, 10.83, 27.74], [-4.98, 7.0, 27.74], [-3.07, 8.92, 26.14], [-4.08, 5.86, 26.11], [-0.02, 9.93, 26.11], [-0.01, 11.97, 25.54], [-4.26, 7.71, 25.04], [-1.88, 10.12, 25.04], [-0.01, 11.98, 23.48], [-1.02, 8.93, 23.47], [-3.08, 6.86, 23.46], [-3.07, 8.91, 22.95], [-1.21, 10.78, 22.43], [-4.92, 7.06, 22.38], [-3.1, 8.89, 20.92], [-4.08, 5.84, 20.78], [-0.04, 9.9, 20.8], [-0.03, 11.98, 20.12], [-4.22, 7.78, 19.66], [-1.97, 10.02, 19.94], [-1.02, 6.88, 31.59], [-1.99, 3.87, 31.29], [1.99, 7.85, 31.28], [2.04, 9.94, 31.25], [-2.11, 5.79, 30.32], [0.07, 7.97, 30.32], [2.04, 9.94, 28.93], [1.02, 6.88, 28.71], [-1.03, 4.83, 28.71], [-1.02, 6.88, 28.14], [0.89, 8.79, 27.74], [-2.94, 4.96, 27.74], [-1.03, 6.88, 26.14], [-2.04, 3.83, 26.11], [2.02, 7.89, 26.11], [2.03, 9.94, 25.54], [-2.22, 5.67, 25.04], [0.16, 8.08, 25.04], [2.02, 9.93, 23.49], [1.01, 6.88, 23.46], [-1.03, 4.83, 23.46], [-1.04, 6.87, 22.88], [0.82, 8.72, 22.43], [-2.89, 5.02, 22.43], [-1.06, 6.89, 20.83], [-2.04, 3.83, 20.83], [2.0, 7.87, 20.81], [2.05, 9.9, 20.32], [-2.29, 5.69, 19.85], [0.14, 8.11, 19.85], [1.02, 4.84, 31.59], [0.05, 1.83, 31.29], [4.03, 5.82, 31.28], [4.08, 7.9, 31.25], [-0.07, 3.75, 30.32], [2.11, 5.93, 30.32], [4.08, 7.9, 28.93], [3.06, 4.85, 28.71], [1.01, 2.79, 28.71], [1.02, 4.84, 28.14], [2.93, 6.75, 27.74], [-0.9, 2.92, 27.74], [1.01, 4.84, 26.14], [-0.0, 1.79, 26.11], [4.06, 5.85, 26.11], [4.07, 7.9, 25.54], [-0.18, 3.63, 25.04], [2.2, 6.04, 25.04], [4.06, 7.89, 23.49], [3.06, 4.85, 23.47], [1.0, 2.78, 23.46], [1.01, 4.83, 22.87], [2.85, 6.68, 22.44], [-0.84, 2.98, 22.44], [1.02, 4.83, 20.8], [-0.03, 1.8, 20.78], [4.03, 5.83, 20.81], [4.04, 7.91, 20.37], [-0.21, 3.59, 19.86], [2.26, 6.04, 19.85]], "largest_force_eV_per_A": 0.078}, "notes_on_the_results": {"warnings": ["Alone, the slab of TaN has rearranged, moving an atom of Ta by 1.4 Å. Its bare levels are that slab's, and the work is measured against it.", "The joined cell is the search's own, and wasn't started again from the lower bare film, so it may not be the lowest. A lower one would have a higher work, and could have another line-up and dipole.", "The comparison with measurements had each search's own bare slabs and joined cell, so it doesn't test a work that is found this way."], "why_null": "Values of work_of_separation_J_per_m2 that aren't known to be sound are left out."}, "run_times": ["structure search with the learned potential PET-MAD and D3 (186 atoms): 252 s on 16 vCPUs (AMD EPYC).", "r²SCAN+rVV10 relaxation of a slab in our DFT code, 3 runs (90 to 186 atoms): 48 to 734 s each on 16 vCPUs (AMD EPYC, Intel Xeon).", "r²SCAN+rVV10 single point of a slab in our DFT code, 3 runs (90 to 186 atoms): 85 to 277 s each on 16 vCPUs (AMD EPYC).", "r²SCAN+rVV10 relaxation of the film that starts from the table's slab in our DFT code (90 atoms): 83 s on 16 vCPUs (Intel Xeon).", "r²SCAN+rVV10 single point of the film that starts from the table's slab in our DFT code (90 atoms): 201 s on 16 vCPUs (Intel Xeon)."]}